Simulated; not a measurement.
{"formula": "CsDyTe4", "space_group": "P4/nbm", "property": "band gap", "method": {"name": "HSE06, without phonons or spin–orbit coupling, but for the values that name the coupling", "program": "our DFT code", "known_error": "In our tests on six semiconductors with 4f electrons in the core, HSE06's gap was narrower than the measured one, mostly an edge of absorption, by 0.35 eV on average and by up to 0.6."}, "notes": ["HSE06's band edges were sought on its k-mesh, at points where the ground state's bands lie at or near their edges, and where its own levels pointed to a narrower gap. So a place that symmetry doesn't fix is usually taken from those bands, and is only rough.", "Real 4f levels can lie within the gap, and absorb light below it.", "Coordinates of k are in the reciprocal axes of the conventional cell.", "The remaining notes are on the crystal's structure and ground state.", "Dy is calculated as trivalent, with its 4f electrons held in the core, so their moment and levels are left out. Its PAW file is pslibrary's, regenerated with an added f projector that was set by agreement with VASP.", "The ground state's values with spin–orbit coupling are our DFT code's without it, plus the changes that VASP finds in r²SCAN, since our DFT code can't add it with our PAW files that hold 4f electrons in the core."], "values": {"band_gap_eV": 0.68, "gap_type": "indirect", "valence_top_at": "Γ", "conduction_bottom_at": "near k = (0.29, 0.29, 0)", "least_direct_gap_eV": 1.48, "least_direct_gap_at": "Γ", "band_gap_with_spin_orbit_eV": 0.64, "least_direct_gap_with_spin_orbit_eV": 1.42}, "structure": {"origin_choice": 2, "cell": {"a": 6.846, "c": 9.384}, "sites": [["Cs", "2a", 0.25, 0.25, 0], ["Dy", "2b", 0.25, 0.25, 0.5], ["Te", "8m", 0.1053, 0.8947, 0.307]], "relaxed_in": "r²SCAN+rVV10", "starting_structure": "a calculated one, made by putting other elements into a structure from the Materials Project or the Crystallography Open Database and relaxing it with the learned potential PET-OMat"}, "ground_state": {"method": "r²SCAN+rVV10", "program": "our DFT code", "energy_above_hull_meV_per_atom": 0, "band_gap_eV": 0.34, "band_gap_with_spin_orbit_eV": 0.3, "magnetic_order_without_4f_moments": "none"}, "notes_on_the_results": {"notes": ["The gap with spin–orbit coupling is HSE06's, less the 0.04 eV that the coupling takes from the gap in VASP's r²SCAN on this structure. That is only an estimate. The least direct gap with it is estimated in the same way. The coupling can't be added in our DFT code, since our PAW files with 4f electrons in the core are only scalar-relativistic."]}, "run_times": {"this_property": ["Our DFT code, HSE06 single point with band energies (12 atoms, 32 k-points, bands at 1 k-point): 3.5 min on 16 vCPUs (Intel Xeon)."]}}